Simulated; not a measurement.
{"formula": "BiF5", "space_group": "I4/m", "property": "thermal expansion", "method": {"name": "the quasi-harmonic approximation to first order (Grüneisen's relation), by finite displacements in r²SCAN+rVV10", "program": "The DFT code for the forces and stresses, with our own scripts for the phonons and their sums", "known_error": "In our test of r²SCAN on 31 insulators without moments, mostly simple and all bonded in three dimensions, the mean coefficient near 300 K was typically 9% from the measured one, and nine in ten were within 20%, while urea, our one molecular crystal, was 13 and 17 × 10⁻⁶/K off along its axes (COD 1008785 and COD 1008786)."}, "notes": ["The phonons are frozen waves at one special wavevector, in a supercell of 24 atoms, with the crystal pulled and pushed by up to 0.8%.", "The modes and the stiffness are kept as at 0 K, so above 300 K a real crystal's coefficient usually rises further than these do.", "The listed modes are at the volume of 0 K, and their Grüneisen parameters are for pressure from all sides. A single mode's is less sure than a group's, above all at a low frequency.", "Left out are defects, melting and other changes of phase, and any anharmonicity beyond the modes' shift with strain.", "A mean coefficient is over the directions, and at one temperature unless a range is named. The bulk moduli are Reuss's bound. Those at 0 and 300 K are the static lattice's at those temperatures' volumes, so they have only the softening that comes from swelling. The modes are grouped by frequency, and their Grüneisen parameters are weighted by heat capacity. Those, the thermal pressures and any compliances are at the volume of 0 K with zero-point motion, and the mean coefficient is the thermal pressure over three times the modulus there.", "Wavevectors q are in the reciprocal axes of the conventional cell.", "The vibrations are calculated without spin–orbit coupling, which can shift them with such heavy atoms.", "The remaining notes are on the crystal's structure and ground state.", "The gap of a halide in r²SCAN+rVV10 is typically 25 to 35% too narrow, by our tests."], "caution": "The crystal's structure or ground state is in some doubt; see the notes after the results.", "values": {"mean_linear_expansion_at_300_K_1e-6_per_K": 45, "expansion_by_axis_at_300_K_1e-6_per_K": {"a": 65, "b": 65, "c": 3.1}, "thermal_pressure_by_axis_at_300_K_MPa_per_K": {"a": 2.8, "b": 2.8, "c": 1.2}, "compliances_at_0_K_per_TPa": {"S11 + S12": 23.6, "S13": -0.31, "S33": 4.2}, "mean_linear_expansion_by_temperature_1e-6_per_K": {"100 K": 36, "200 K": 43, "300 K": 45, "400 K": null, "500 K": null, "700 K": null, "1000 K": null, "1300 K": null}, "mean_linear_expansion_from_300_to_1000_K_1e-6_per_K": null, "fully_quasi_harmonic_expansion_at_300_K_1e-6_per_K": null, "mean_gruneisen_parameter_at_300_K": 1.08, "mean_frequency_by_third_of_the_modes_cm-1": {"lowest": 88, "middle": 186, "highest": 512}, "gruneisen_parameter_by_third_of_the_modes": {"lowest": 2.1, "middle": 0.6, "highest": 0.3}, "part_of_mean_expansion_by_third_of_the_modes_1e-6_per_K": {"lowest": 33.3, "middle": 8.7, "highest": 2.7}, "thermal_pressure_at_300_K_MPa_per_K": 2.7, "zero_point_swelling_percent_of_volume": 1.22, "volume_at_300_K_Å3_per_atom": 14.67, "density_at_300_K_g_per_cm3": 5.73, "static_bulk_modulus_GPa": 22, "bulk_modulus_at_0_K_GPa": 20, "bulk_modulus_at_300_K_GPa": 13, "heat_capacity_at_constant_pressure_at_300_K_J_per_K_mol_atoms": 22.0, "specific_heat_at_300_K_J_per_g_K": 0.434, "calculated_wavevectors": [{"at": "q = (1/4, 1/2, 1/4)", "modes_as_cm-1_and_gruneisen_parameter": [[47, 2.8], [51, 3.5], [86, 1.8], [104, 1.3], [111, 1.3], [129, 1.8], [129, 1.1], [171, 0.4], [186, 0.08], [194, 0.25], [209, 1.05], [229, 0.56], [246, 0.56], [475, 0.37], [556, 0.11], [579, 0.12], [601, 0.11], [615, 0.12]]}]}, "measured": ["Measured: density 5.55 g/cm³ (298 K).", "Measured: density 5.4 g/cm³ (tetragonal).", "Measured: volume 15.26 Å³/atom (diffraction)."], "structure": {"cell": {"a": 6.29, "c": 4.26}, "sites": [["Bi", "2a", 0, 0, 0], ["F", "2b", 0, 0, 0.5], ["F", "8h", 0.1019, 0.2955, 0]], "relaxed_in": "r²SCAN+rVV10", "starting_structure": "a measured one from the Crystallography Open Database"}, "ground_state": {"method": "r²SCAN+rVV10", "program": "dft", "energy_above_hull_meV_per_atom": 0, "magnetic_order": "none"}, "notes_on_the_results": {"notes": ["As a check, a set that samples the zone more coarsely (2 special wavevectors, in supercells of up to 12 atoms) gives a mean coefficient of 45.1 × 10⁻⁶/K and a mean Grüneisen parameter of 1.09, both at 300 K. Along an axis the two sets' coefficients differ by up to 0.6 × 10⁻⁶/K. Both sets were chosen by the learned potential PET-MAD, which gives 76.8 × 10⁻⁶/K for the mean coefficient at 300 K, on a structure that the potential relaxed and DFT didn't. Both may miss the long waves that move whole chains or molecules.", "By 400 K its length along an axis has changed by over 1.7%, beyond which this first-order theory isn't trusted. At face value, and if the crystal stays solid, its mean coefficients in 10⁻⁶/K are 45.5 at 400 K, 45.9 at 500 K, 46.3 at 700 K, 46.5 at 1000 K, 46.6 at 1300 K and an average of 46.1 from 300 to 1000 K, none of which is counted as a result.", "The full quasi-harmonic approximation, which lets the crystal soften as it swells, runs away by 300 K. So the first-order values are less sure than usual, above all along an axis. Here the full approximation takes each frequency as a straight line in the strain. In our test on seven cubic crystals, a fifth to a third of its rise over the first-order value came from that simplification.", "In the coarser set of wavevectors, the Grüneisen parameters of the groups of modes differ by up to 0.05, and their mean frequencies by up to 5%.", "No mode at these wavevectors has a negative Grüneisen parameter.", "In DFT the crystal has no imaginary mode at the wavevectors that were calculated for these numbers, near the volume that zero-point motion gives it. It is stable throughout the zone in the learned potential PET-MAD, on a structure that the potential relaxed and DFT didn't.", "A separate calculation of its harmonic spectrum, by frozen waves, found no imaginary mode at its own wavevectors.", "The remaining notes are on the crystal's structure and ground state.", "Its volume ends 8% smaller than in the measured structure from which it began. The calculation leaves out thermal and zero-point expansion.", "Learned potentials relaxed some other structures of this formula and put them higher, and DFT didn't calculate them, so one may still be lower."]}, "run_times": {"this_property": ["The learned potential PET-OMAD, relaxation (6 atoms): 12 s on 4 vCPUs (AMD EPYC).", "The learned potential PET-MAD, relaxation, and quasi-harmonic phonons in supercells (6-atom unit cell): 3.0 min on 4 vCPUs (AMD EPYC).", "The learned potential PET-OMat, relaxation (6 atoms): 12 s on 4 vCPUs (AMD EPYC).", "r²SCAN+rVV10 single point (6 atoms, 256 k-points): 10 s on 4 vCPUs (AMD EPYC).", "r²SCAN+rVV10 single point, 29 runs: from 5 s (6 atoms, 256 k-points) to 21 s (12 atoms, 90 k-points) on 4 vCPUs, summing to 5.6 min.", "r²SCAN+rVV10 single point, 72 runs: from 5 s (12 atoms, 120 k-points) to 20 s (24 atoms, 60 k-points) on 16 vCPUs, summing to 13 min.", "Together these used 4.2 vCPU-hours."]}}